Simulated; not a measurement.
{"formula": "ScPd8", "space_group": "I4/mmm", "property": "orbital make-up of the electronic states", "method": {"name": "r²SCAN, with Löwdin's projections of the states", "program": "our DFT code", "known_error": "In our tests on 61 crystals, our DFT code and VASP agreed within 0.05 eV on a centre and 1 point on a share nine times in ten, but another choice of orbitals often changes a share by 10 to 60% of itself, and typically moves a centre by 0.1 eV, or by 0.3 for an early metal's d and 0.7 for a metal's p."}, "notes": ["Our DFT code projects the states on free atoms' orbitals, made orthogonal by Löwdin's method, and our own script averages over energy, so counts and shares are approximate.", "A shell's centre is the mean energy of the middle 80% of its filled states, over all its element's atoms, and its marks are the means around their 10% and 90% points. Its count includes its share of the bonds, so a formally empty shell has one too.", "Energies are from the Fermi level, and states are counted down to −12 eV, or −17 for Sc 3d. A shell may have gaps between its marks, so its centre is a mean and needn't be a level. Weight in a distant band can pull a mark far out, and the centre too.", "Densities of states are of both spins, and are converged to about 5%, except beside narrow peaks and in dips. Those at the Fermi level are averaged over about 0.1 eV, so beside a steep edge they take in its tail.", "The rest of the states lies in shells that aren't named, such as most elements' outer s, or in no orbital, as between the atoms. Most metals' empty p shells aren't projected on, so their neighbours' counts and shares take in part of that weight.", "The d shell of Sc is wide enough to take in part of the neighbours' states, so its weight in the filled states and at the Fermi level can be too high."], "structure": {"cell": {"a": 8.36, "c": 3.928}, "sites": [["Sc", "2a", 0, 0, 0], ["Pd", "8h", 0.3333, 0.3333, 0], ["Pd", "8i", 0.3326, 0, 0]], "relaxed_in": "r²SCAN", "starting_structure": "a calculated one, made by putting other elements into a structure from the Materials Project or the Crystallography Open Database and relaxing it with the learned potential PET-OMat"}, "values": {"filled_shells": {"Sc 3d": {"electrons_per_atom": 1.6, "centre_eV": -2.61, "lower_mark_eV": -4.5, "upper_mark_eV": -0.8}, "Pd 4d": {"electrons_per_atom": 9.3, "centre_eV": -2.55, "lower_mark_eV": -4.5, "upper_mark_eV": -0.6}}, "states_at_the_fermi_level_per_eV_per_atom": 1.11, "mean_states_per_eV_per_atom_in_ranges_from_the_fermi_level": {"−1.5 to 0 eV": 1.64, "−0.3 to 0 eV": 1.26, "0 to 0.3 eV": 0.68, "0 to 1.5 eV": 0.37}, "shares_at_the_fermi_level_percent": {"Pd 4d": 90, "Sc 3d": 2, "the rest": 8}, "states_at_the_fermi_level_per_eV_per_atom_of_its_element": {"Sc 3d": 0.15, "Pd 4d": 1.13}}, "ground_state": {"method": "r²SCAN", "program": "our DFT code", "energy_above_hull_meV_per_atom": 0, "magnetic_order": "none"}, "notes_on_the_results": {"notes": ["Within 1.5 eV of the Fermi level the density of states, per eV and atom and averaged over about 0.1 eV, is highest (2.12) at −0.75 eV. Within 1.5 eV of the Fermi level it is lowest (0.23) at the upper end of that range."]}, "run_times": {"this_property": ["Our DFT code, r²SCAN single point with density of states (9 atoms, 10×10×10 k-mesh, 19×19×19 k-mesh for the density of states): 32 s on 16 vCPUs (AMD EPYC)."]}}